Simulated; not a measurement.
{"formula": "CaAgSb2", "space_group": "P4/nmm", "property": "orbital make-up of the electronic states", "method": {"name": "r²SCAN+rVV10, with Löwdin's projections of the states", "program": "our DFT code", "known_error": "In our tests on 61 crystals, our DFT code and VASP agreed within 0.05 eV on a centre and 1 point on a share nine times in ten, but another choice of orbitals often changes a share by 10 to 60% of itself, and typically moves a centre by 0.1 eV, or by 0.3 for an early metal's d and 0.7 for a metal's p."}, "notes": ["Our DFT code projects the states on free atoms' orbitals, made orthogonal by Löwdin's method, and our own script averages over energy, so counts and shares are approximate.", "A shell's centre is the mean energy of the middle 80% of its filled states, over all its element's atoms, and its marks are the means around their 10% and 90% points. Its count includes its share of the bonds, so a formally empty shell has one too.", "Energies are from the Fermi level, and states are counted down to −12 eV, or −17 for Sb 5s and Sb 5p. A shell may have gaps between its marks, so its centre is a mean and needn't be a level. Weight in a distant band can pull a mark far out, and the centre too.", "Densities of states are of both spins, and are converged to about 5%, except beside narrow peaks and in dips. Those at the Fermi level are averaged over about 0.1 eV, so beside a steep edge they take in its tail.", "The rest of the states lies in shells that aren't named, such as most elements' outer s, or in no orbital, as between the atoms. Most metals' empty p shells aren't projected on, so their neighbours' counts and shares take in part of that weight.", "The empty d shell of Ca is projected on for the shares, and not for the counts.", "The d shell of Ca is wide enough to take in part of the neighbours' states, so its weight at the Fermi level can be too high.", "These states are calculated without spin–orbit coupling, which would split Sb 5p."], "values": {"filled_shells": {"Ag 4d": {"electrons_per_atom": 9.8, "centre_eV": -4.88, "lower_mark_eV": -5.6, "upper_mark_eV": -3.6}, "Sb 5s": {"electrons_per_atom": 1.8, "centre_eV": -9.07, "lower_mark_eV": -10.7, "upper_mark_eV": -4.1}, "Sb 5p": {"electrons_per_atom": 3.9, "centre_eV": -2.44, "lower_mark_eV": -5.6, "upper_mark_eV": -0.5}}, "states_at_the_fermi_level_per_eV_per_atom": 0.51, "mean_states_per_eV_per_atom_in_ranges_from_the_fermi_level": {"−1.5 to 0 eV": 0.56, "−0.3 to 0 eV": 0.56, "0 to 0.3 eV": 0.49, "0 to 1.5 eV": 0.26}, "shares_at_the_fermi_level_percent": {"Sb 5p": 70, "Ca 3d": 16, "Ag 4d": 6, "Sb 5s": 3, "the rest": 5}, "states_at_the_fermi_level_per_eV_per_atom_of_its_element": {"Ca 3d": 0.34, "Ag 4d": 0.12, "Sb 5s": 0.027, "Sb 5p": 0.71}}, "structure": {"origin_choice": 2, "cell": {"a": 4.399, "c": 10.371}, "sites": [["Ca", "2c", 0.25, 0.25, 0.2556], ["Ag", "2a", 0.75, 0.25, 0], ["Sb", "2b", 0.75, 0.25, 0.5], ["Sb", "2c", 0.25, 0.25, 0.8279]], "relaxed_in": "r²SCAN+rVV10", "starting_structure": "a calculated one from the Alexandria database"}, "ground_state": {"method": "r²SCAN+rVV10", "program": "our DFT code", "energy_above_hull_meV_per_atom": 71, "magnetic_order": "none"}, "notes_on_the_results": {"notes": ["Within 1.5 eV of the Fermi level the density of states, per eV and atom and averaged over about 0.1 eV, is highest (0.60) at −1.20 eV. Within 1.5 eV of the Fermi level it is lowest (0.094) at the upper end of that range."]}, "run_times": {"this_property": ["Our DFT code, r²SCAN+rVV10 single point with density of states, 2 runs (8 atoms, 256 k-points, 1,575-point k-mesh for the density of states): 19 to 20 s each on 16 vCPUs (AMD EPYC).", "Of these, the runs added for the analysis of the shells (methods run: r²SCAN+rVV10) used 5.3 vCPU-minutes.", "Of these, the runs added for the analysis of the Fermi level (methods run: r²SCAN+rVV10) used 5.1 vCPU-minutes.", "A calculation may also rest on runs that weren't added for it."]}}